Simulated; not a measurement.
{"formula": "LuNbO4", "space_group": "C2/m", "property": "refractive index and optical absorption", "method": {"name": "r²SCAN by independent particles, moved to HSE06's gap, without excitons, local fields, phonons or spin–orbit coupling", "program": "dft", "known_error": "In our tests on 54 crystals with direct gaps over 1.2 eV, it missed the refractive index measured below the gap by 3% on average, while Abbe numbers were about a quarter too high, and absorption near the edge was often only half the measured."}, "notes": ["r²SCAN puts lutetium's filled 4f level too high, so it may form the valence top here or mix into it, where a real crystal's doesn't.", "The onsets share the error of HSE06's gap. In our tests on 35 oxides of early transition metals to which it gave over 4 eV, HSE06's gap was always wider than the measured one, mostly an edge of absorption, by 1.0 eV on average.", "Coordinates of k are in the reciprocal axes of the conventional cell.", "The remaining notes are on the crystal's structure and ground state.", "In a wide-gap oxide of Ti, V, Nb, Ta, Mo or W, the gap in r²SCAN is typically 0 to 15% below the measured edge of absorption, by our tests."], "values": {"refractive_index_at_long_wavelengths": 1.97, "electronic_permittivity": 3.89, "refractive_index_at_589_nm": 2.01, "refractive_index_at_589_nm_by_polarisation": {"at 29° from a": 1.97, "along b": 2.03, "at 46° from c": 2.03}, "birefringence_at_long_wavelengths": 0.058, "birefringence_at_589_nm": 0.062, "abbe_number": 34, "onset_of_direct_absorption_at_1_per_μm_eV": 5.36, "onset_above_band_gap_eV": 0.46, "onset_of_direct_absorption_at_10_per_μm_eV": 5.69, "direct_absorption_at_589_nm_per_μm": 0, "efficiency_of_an_ideal_solar_cell_0.5_μm_thick_by_direct_absorption_percent": 0.0}, "structure": {"cell": {"a": 13.281, "b": 3.954, "c": 7.047, "beta": 106.57}, "sites": [["Lu", "4i", 0.1962, 0, 0.2915], ["Nb", "4i", 0.0987, 0, 0.7102], ["O", "4i", 0.0496, 0, 0.3675], ["O", "4i", 0.1332, 0, 0.9779], ["O", "4i", 0.243, 0, 0.6415], ["O", "4i", 0.3753, 0, 0.3069]], "relaxed_in": "r²SCAN", "starting_structure": "a calculated one from the Materials Project"}, "ground_state": {"method": "r²SCAN", "program": "dft", "energy_above_hull_meV_per_atom": 85, "magnetic_order": "none"}, "notes_on_the_results": {"notes": ["Every transition is moved up by 1.31 eV, which makes the least direct gap 5.35 eV, as in HSE06. The band gap in HSE06 is 4.90 eV, and without phonons nothing is absorbed between the two.", "The transition across r²SCAN's least direct gap, at the zone-boundary point k = (0, 0, 0.5), is weak: its Kane energy 2|p|²/m is 0.86 eV, as a mean over polarisations. The first transition at that point whose mean Kane energy is 1 eV or more lies 1.36 eV higher.", "Some polarisation reaches 1 per μm at 5.35 eV, and at 5.64 eV all of them do, a spread of 0.29 eV. The first polarisation lies along b and the last at 47° from c, 90° apart.", "Up to 12 eV, the mean ε₂, smoothed, has peaks of 7.1 at 6.9 eV and 5.3 at 10.5 eV.", "The remaining notes are on the crystal's structure and ground state.", "The crystal lies 85 meV per atom above another structure of this formula, one from the Materials Project in space group C2/c."]}, "run_times": {"this_property": ["HSE06 single point with band energies (12 atoms, 36 k-points, bands at 7 k-points): 22 s on 16 vCPUs (AMD EPYC).", "r²SCAN single point with independent-particle optics, 2 runs (12 atoms, 108 k-points): 23 s (1 k-point for the optics, 42 empty bands) and 6.3 min (58 empty bands) on 4 vCPUs (AMD EPYC).", "Together these used 33 vCPU-minutes."]}}